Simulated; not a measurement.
{"formula": "NaZnP", "space_group": "P4/nmm", "property": "point defect", "of": {"defect": "interstitial H"}, "method": {"name": "DD-RSH-CAM supercell at one k-point, with the atoms held where r²SCAN left them after a search in PBEsol, and corrected for its size", "program": "VASP 6.6.1, with our DFT code for the band gap and the permittivities, and pydefect 0.10.1 for the correction", "known_error": "Hydrogen's levels were 0.13 eV from measured ones on average in eight semiconductors."}, "notes": ["Charges from +1 to −1 were calculated, in a supercell of 48 atoms whose images lie 10.6 Å apart. There, at one mean-value k-point, away from Γ, VASP relaxed ten defect structures with PBEsol, and then, with r²SCAN, the best at each charge that the defect held. A relaxation stops, often at its first step in the second functional, once it is predicted to gain under 4 meV more in the first or 8 meV in the second, and that gain is counted. One that runs out of steps may have up to 50 meV left. The size correction (after Kumagai and Oba) uses a static permittivity of 10.8 to 18.2 by axis.", "Only its likeliest places were calculated, so a lower one may have been missed. Only the nearest neighbours are listed, so longer bonds may be left out.", "The remaining notes are on the crystal's structure and ground state.", "A real form can lie above another if it is made at high pressure or temperature. DFT can also misrank two forms, as r²SCAN puts rutile above anatase, and hcp Co above bcc.", "The gap in r²SCAN is typically 20 to 30% too narrow, by our tests."], "caution": "The crystal's structure or ground state is in some doubt; see the notes after the results.", "values": {"host_band_gap_eV": 2.15, "stable_charges": [1, -1], "transition_levels": [{"charges": "+1/-1", "above_valence_band_eV": 1.13, "below_conduction_band_eV": 1.02}]}, "structure": {"origin_choice": 2, "cell": {"a": 4.03, "c": 6.864}, "sites": [["Na", "2c", 0.25, 0.25, 0.3552], ["Zn", "2a", 0.75, 0.25, 0], ["P", "2c", 0.25, 0.25, 0.7886]], "relaxed_in": "r²SCAN", "starting_structure": "a calculated one from the Materials Project"}, "ground_state": {"method": "r²SCAN", "program": "our DFT code", "energy_above_hull_meV_per_atom": 21, "magnetic_order": "none"}, "notes_on_the_results": {"notes": ["VASP then ran DD-RSH-CAM on three of the defect's structures and on the perfect cell, with the atoms held. Those are the states that were stable in r²SCAN or might become so, and the hybrid hasn't tested any other charge. The valence-band top is the perfect cell's highest level, moved by r²SCAN's step from its k-point to the true top, and the gap of 2.2 eV is DD-RSH-CAM's by our DFT code. DD-RSH-CAM's share of exact exchange falls from 100% at short range to 13% at long range, which is the inverse of the crystal's electronic permittivity, and is half way between at 0.4 Å.", "As the Fermi level rises through the gap, the defect's charge goes from +1 to −1. (+1/−1) lies 1.13 eV above the valence-band top and 1.02 eV below the conduction-band bottom. It takes more than one electron at once (negative U), and there the charge 0 lies 0.33 eV higher.", "Counting from the valence-band top, the study from r²SCAN's energies, in HSE06's gap of 1.8 eV, has (+1/−1) at 0.95 eV. That puts (+1/−1) 0.81 eV below HSE06's conduction-band bottom.", "At a charge of +1, it has 1 P at 1.45 Å. At a charge of −1, it has 4 Na at 2.10 Å.", "The remaining notes are on the crystal's structure and ground state.", "The crystal lies 21 meV per atom above another structure of this formula, one built by analogy with a form of KZnP, in space group P6_3/mmc."]}, "run_times": {"this_property": ["Our DFT code, r²SCAN DFPT permittivity and Born charges with their ground state (6 atoms, 192 k-points, 1,352-point k-mesh for the density and further k-points of its own for the field's response): 76 s on 4 vCPUs (AMD EPYC).", "Our DFT code, RPA@r²SCAN dielectric matrix at one q-point with its ground state (6 atoms, 4 k-points, 1,001 empty bands, 150 eV screening cutoff): 10 s on 16 vCPUs (AMD EPYC).", "Our DFT code, DD-RSH-CAM single point (6 atoms, 128 k-points): 18 s on 16 vCPUs (AMD EPYC).", "Our DFT code, DD-RSH-CAM's screened stand-in single point with band energies (6 atoms, 128 k-points, bands at 3 k-points): 50 s on 16 vCPUs (AMD EPYC).", "Our DFT code, r²SCAN single point (6 atoms, 96 k-points): 4 s on 4 vCPUs (AMD EPYC).", "Our DFT code, HSE06 single point with band energies (6 atoms, 128 k-points, bands at 3 k-points): 28 s on 16 vCPUs (AMD EPYC).", "Our DFT code, r²SCAN single point with band energies (6 atoms, 245 k-points, bands at 4 k-points): 4 s on 4 vCPUs (AMD EPYC).", "Our DFT code, r²SCAN DFPT Γ-point phonons, permittivity and Born charges with their ground state (6 atoms, 192 k-points, 1,352-point k-mesh for the density and further k-points of its own for the field's response): 36 s on 16 vCPUs (Intel Xeon).", "pydefect, finite-size charge corrections, 14 runs: 2 to 3 s each on 4 vCPUs, summing to 35 s.", "Its runs, timed or not, include those on the perfect crystal, and the semilocal search for the defect's structures."]}}